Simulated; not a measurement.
{"property": "XPS core-level shifts at a defect", "host": "zinc-blende CdTe", "formula": "CdTe", "space_group": "F-43m", "defect": "Br on a site of Te", "symbol": "Br_Te(+1)", "charge": 1, "series": ["Core-level shifts of the host's atoms around a guest on a site of Te in zinc-blende CdTe"], "method": "Every value is calculated by DFT, and not measured, in the plane-wave PAW program VASP 6.6.1. The cell has 216 sites, on a lattice from r²SCAN in our DFT code, with one mean-value k-point, a cutoff of 320 eV and the PAW files Br_GW, Cd and Te_GW. The start is the lowest state of this charge in an earlier search of many sites, shapes and spins, in r²SCAN and HSE06. Its relaxation is in the meta-GGA r²SCAN, as a closed shell. That state's bonds, charges and core levels are used to choose at most three atoms, within 5.5 Å of the defect. On that structure, r²SCAN, the screened hybrid HSE06 and the GGA PBEsol give each one's binding energy as the difference of two total energies (ΔSCF), without and with a whole core hole. Its electron leaves the cell, the valence electrons relax, and the atoms and the other core electrons are held. The hole has no spin, and there is no spin–orbit coupling. Such an energy holds a constant of the PAW file, so only its shift is given, from a reference in the same supercell. Our own code aligns each cell with the perfect one by its far atoms' core levels, and takes out the potential of a charged defect's images, as Kumagai and Oba's point charges (Phys. Rev. B 89, 195205) in the crystal's calculated static permittivity. Bader charges are from critic2, with the smooth valence density summed in the whole density's basins, so they can differ from all-electron ones. The warm-ups start from neutral atoms' density, which in a charged cell draws a harmless warning from VASP's mixer (BRMIX).", "definitions": "A positive shift is to a higher binding energy. It's that between two peaks of one sample, with one Fermi level, in the limit of few defects. A defect that moves the Fermi level also moves all the peaks together, which isn't counted. A charged defect's own potential is counted, with no screening by free carriers or by a nearby defect of the other sign. The initial-state part is from the Kohn–Sham core level in the ground state, and the screening part is the rest, which is negative where the electrons screen the hole better than at the reference. The final state is the one that an SCF with a closed shell reached, and there are no satellites, widths or intensities. Few atoms lie beside a dilute defect, so a shift doesn't show that its peak could be seen. A small v is a vacancy.", "lab_check": "This method missed its lab check, whose mark was a mean miss of 25%. On 36 shifts of a host's atom with one or two known bonds changed, r²SCAN's mean miss was 0.63 eV, or 56% of the measured shifts' mean size (59% in HSE06 and 52% in PBEsol). Of the 34 that were measured at 0.3 eV or more, it gave 33 the right sign and 1 almost no shift, but it gave the smaller shift of Si–H in silicon the wrong sign. All are lines of O, C, Si, Ge or As, so no metal's line was checked, and none was measured at a lone defect in a bulk crystal. They are of the same bond at a surface, at an interface or in a film, where its strain, screening and charge differ. Our shift was too large in 13 of the 14 where our defect was charged (mostly O–H), and too small in 15 of the 22 where it was neutral. On 6 shifts between two forms of a guest, mostly in heavily doped or implanted samples, r²SCAN's mean miss was 2.55 eV (89%), with every sign right. Most of that miss is from two shifts in SiO₂ between forms of opposite charge, which it made about 2.5 times too large.", "known_error": "In our tests in r²SCAN, a cell about twice as large moved 35 shifts at 16 charged defects by a mean 0.02 eV (1.5% of their mean size) and at most 0.08, and 12 shifts at 6 neutral ones by a mean 0.04 eV (6%) and at most 0.15, at a deep defect in silicon. A cutoff of 600 eV with harder PAW files for the light elements moved 20 shifts by a mean 0.01 eV (0.7%). Like atoms' core levels in the perfect cells differ by up to 0.04 eV, and mostly by under 0.01, so a shift of under 0.1 eV means little. Searching 61 defects again, with three times the random moves, found a lower state at 7 of their 183 stable charges (4%).", "notes": ["Br's own line isn't given, as this defect is the reference for Br's other forms in this crystal."], "lines": [{"line": "Cd 3d", "atom": "Cd5", "which": "the Cd whose bonds the defect changes most, or one of several such, which is on or near a site of its own, 3.0 Å from the nearest part of the defect", "neighbours_in_r²SCAN": "3 Te at 2.80 Å and 1 Br at 3.02 Å", "Bader_charge_in_r²SCAN_e": 0.65, "against": "the line of Cd in the perfect crystal", "shift_eV": {"r²SCAN": 0.56, "HSE06": 0.59, "PBEsol": 0.5}, "agreement_between_methods": "The three methods agree on the sign. They span 0.09 eV, or 16% of their mean size.", "parts_in_r²SCAN_eV": {"initial_state": 0.47, "screening": 0.09}, "alignment_and_images_included_in_r²SCAN_eV": 0.16, "reference_sites_in_r²SCAN": [{"neighbours": "4 Te at 2.84 Å", "Bader_charge_e": 0.6}]}, {"line": "Te 3d", "atom": "Te16", "which": "of the Te at and around the defect, the one with the largest initial-state shift, which is on or near a site of its own, 4.6 Å from the nearest part of the defect", "neighbours_in_r²SCAN": "4 Cd at 2.80 to 2.86 Å", "Bader_charge_in_r²SCAN_e": -0.59, "against": "the line of Te in the perfect crystal", "shift_eV": {"r²SCAN": 0.31, "HSE06": 0.31, "PBEsol": 0.29}, "agreement_between_methods": "The three methods agree on the sign. They span 0.02 eV, or 7% of their mean size.", "parts_in_r²SCAN_eV": {"initial_state": 0.31, "screening": 0.0}, "alignment_and_images_included_in_r²SCAN_eV": 0.16, "reference_sites_in_r²SCAN": [{"neighbours": "4 Cd at 2.84 Å", "Bader_charge_e": -0.6}]}], "structure_in_r²SCAN": {"shape": "One Br lies on a 4-fold site of Te, with 4 Cd at 2.97 to 3.02 Å.", "largest_force_eV_per_Å": 0.02, "triplet_above_the_closed_shell_at_this_structure_and_k_point_eV": 1.64, "nearest_and_most_shifted_atoms": {"columns": "atom, x, y and z (Å from the defect's middle), Bader charge (e), and initial-state shift (eV; Cd 3d and Te 3d) from its own site in the perfect crystal, or for one of the defect's own atoms from its reference", "rows": ["Br1 0.000 0.000 0.000 -0.62 –", "Cd2 1.710 -1.719 1.715 +0.65 +0.46", "Cd3 1.713 1.722 -1.721 +0.65 +0.46", "Cd4 -1.746 -1.736 -1.734 +0.65 +0.47", "Cd5 -1.747 1.740 1.740 +0.65 +0.47", "Te6 3.256 0.027 3.270 -0.59 +0.30", "Te7 3.258 -0.031 -3.267 -0.59 +0.30", "Te8 3.256 3.271 0.032 -0.59 +0.30", "Te9 3.259 -3.272 -0.028 -0.59 +0.30", "Te10 -0.040 3.269 -3.265 -0.59 +0.30", "Te11 -0.038 -3.267 3.267 -0.59 +0.30", "Te12 0.019 -3.274 -3.268 -0.59 +0.30", "Te13 0.021 3.273 3.276 -0.59 +0.30", "Te14 -3.284 0.031 -3.268 -0.59 +0.30", "Te15 -3.285 -3.271 0.032 -0.59 +0.30", "Te16 -3.283 -0.030 3.273 -0.59 +0.31"]}, "primitive_cell_Å": ["3.2787 -3.2787 0.0000", "-3.2787 0.0000 -3.2787", "3.2787 3.2787 0.0000"], "supercell_matrix": [[-3, -6, -3], [-3, 0, 3], [-3, 0, -3]], "nearest_image_Å": 19.7}, "run_times": ["r²SCAN relaxation in VASP, with core levels and a triplet's single point (216 atoms): 2,515 s on 16 vCPUs (AMD EPYC).", "r²SCAN relaxation of the perfect cell in VASP, with core levels (216 atoms): 1,719 s on 16 vCPUs (AMD EPYC).", "r²SCAN single point in VASP, and its Bader charges in critic2, 2 runs (216 atoms): 1,366 to 2,111 s each on 16 vCPUs (AMD EPYC).", "r²SCAN single points without a core hole and with each, in VASP, from a semilocal warm-up, 3 runs (216 atoms): 1,744 to 4,230 s each on 16 vCPUs (Intel Xeon).", "HSE06 single point without a core hole, in VASP, from a semilocal warm-up, 2 runs (216 atoms): 5,432 to 6,094 s each on 16 vCPUs (AMD EPYC, Intel Xeon).", "HSE06 single point with a core hole, in VASP, from a semilocal warm-up, 4 runs (216 atoms): 4,794 to 8,454 s each on 16 vCPUs (AMD EPYC, Intel Xeon).", "PBEsol single points without a core hole and with each, in VASP, from a semilocal warm-up, 3 runs (216 atoms): 1,318 to 4,455 s each on 16 vCPUs (AMD EPYC, Intel Xeon).", "PBEsol single point without a core hole, in VASP, from a semilocal warm-up (216 atoms): 646 s on 16 vCPUs (Intel Xeon)."]}